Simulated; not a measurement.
{"formula": "Ta2NbIr", "space_group": "P4_2/mmc", "property": "orbital make-up of the electronic states", "method": {"name": "r²SCAN, with Löwdin's projections of the states", "program": "our DFT code", "known_error": "In our tests on 61 crystals, our DFT code and VASP agreed within 0.05 eV on a centre and 1 point on a share nine times in ten, but another choice of orbitals often changes a share by 10 to 60% of itself, and typically moves a centre by 0.1 eV, or by 0.3 for an early metal's d and 0.7 for a metal's p."}, "notes": ["Our DFT code projects the states on free atoms' orbitals, made orthogonal by Löwdin's method, and our own script averages over energy, so counts and shares are approximate.", "A shell's centre is the mean energy of the middle 80% of its filled states, over all its element's atoms, and its marks are the means around their 10% and 90% points. Its count includes its share of the bonds, so a formally empty shell has one too.", "Energies are from the Fermi level, and states are counted down to −12 eV, or −17 for Ta 5d and Nb 4d. A shell may have gaps between its marks, so its centre is a mean and needn't be a level. Weight in a distant band can pull a mark far out, and the centre too.", "Densities of states are of both spins, and are converged to about 5%, except beside narrow peaks and in dips. Those at the Fermi level are averaged over about 0.1 eV, so beside a steep edge they take in its tail.", "The rest of the states lies in shells that aren't named, such as most elements' outer s, or in no orbital, as between the atoms. Most metals' empty p shells aren't projected on, so their neighbours' counts and shares take in part of that weight.", "These states are calculated without spin–orbit coupling, which would split Ir 5d and Ta 5d."], "values": {"filled_shells": {"Ta 5d": {"electrons_per_atom": 4.0, "centre_eV": -2.59, "lower_mark_eV": -5.1, "upper_mark_eV": -0.8}, "Nb 4d": {"electrons_per_atom": 4.3, "centre_eV": -2.57, "lower_mark_eV": -5.1, "upper_mark_eV": -0.8}, "Ir 5d": {"electrons_per_atom": 7.8, "centre_eV": -3.7, "lower_mark_eV": -5.0, "upper_mark_eV": -1.7}}, "states_at_the_fermi_level_per_eV_per_atom": 0.38, "mean_states_per_eV_per_atom_in_ranges_from_the_fermi_level": {"−1.5 to 0 eV": 0.76, "−0.3 to 0 eV": 0.38, "0 to 0.3 eV": 0.54, "0 to 1.5 eV": 0.87}, "shares_at_the_fermi_level_percent": {"Ta 5d": 44, "Nb 4d": 29, "Ir 5d": 16, "the rest": 12}, "states_at_the_fermi_level_per_eV_per_atom_of_its_element": {"Ta 5d": 0.33, "Nb 4d": 0.43, "Ir 5d": 0.24}}, "structure": {"cell": {"a": 5.16, "c": 5.11}, "sites": [["Ta", "4j", 0.2494, 0, 0], ["Nb", "2f", 0.5, 0.5, 0.25], ["Ir", "2c", 0, 0.5, 0]], "relaxed_in": "r²SCAN", "starting_structure": "a calculated one from the Open Quantum Materials Database"}, "ground_state": {"method": "r²SCAN", "program": "our DFT code", "energy_above_hull_meV_per_atom": 0, "magnetic_order": "none"}, "notes_on_the_results": {"notes": ["Within 1.5 eV of the Fermi level the density of states, per eV and atom and averaged over about 0.1 eV, is highest (1.21) at +0.50 eV. It stays above half of that from +0.18 to +1.48 eV. Within 1.5 eV of the Fermi level it is lowest (0.37) at −0.10 eV."]}, "run_times": {"this_property": ["Our DFT code, r²SCAN single point with density of states (8 atoms, 7×7×7 k-mesh, 13×13×13 k-mesh for the density of states): 14 s on 16 vCPUs (AMD EPYC)."]}}